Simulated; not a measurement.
{"formula": "Cr2RhIr", "space_group": "Pmm2", "property": "magnetocrystalline anisotropy and orbital moments", "method": {"name": "r²SCAN with spin–orbit coupling, in the projected form, by second variation, summed by tetrahedra, without the spins' canting", "program": "dft", "known_error": "On 20 ferromagnetic metals in our tests, given their measured structures and orders, it had the measured easy direction for 16 and the anisotropy constant within a factor of two for 10, but another order can reverse its sign. r²SCAN has no unique form for spins that can tilt. On 60 random magnets with small cells, in the DFT code but with smearing, older PAW data and coarser k-meshes, the spin–orbit part in its multicollinear form, which we trust less, differed from the projected form's by a median of 21%, and had the other sign for 6."}, "notes": ["With so heavy an element, second variation can be a third off a self-consistent result.", "The anisotropy is for 0 K, and includes the dipolar energy. We haven't tested the orbital moments against measurements.", "The remaining notes are on the crystal's structure and ground state.", "A non-collinear magnetic order, of which none was calculated, may be lower.", "r²SCAN can give a metal moments that are too large, or that the real one lacks, and can choose the wrong order.", "r²SCAN's large moments on Cr made several metals' volumes over 5% too large in our tests."], "caution": "The crystal's structure or ground state is in some doubt; see the notes after the results.", "structure": {"cell": {"a": 2.732, "b": 4.289, "c": 4.594}, "sites": [["Cr", "1a", 0, 0, 0], ["Cr", "1b", 0, 0.5, 0.3528], ["Rh", "1c", 0.5, 0, 0.4903], ["Ir", "1d", 0.5, 0.5, 0.8592]], "relaxed_in": "r²SCAN", "starting_structure": "a calculated one from the Alexandria database"}, "values": {"anisotropy_constant_MJ_per_m3": 5.76, "anisotropy_energy_meV_per_magnetic_atom": 0.97, "easy_axis": "[0 0.84 1]", "hard_axis": "a", "direction_is_clear_of_the_k_point_error": true, "orbital_moments_μB": {"spins along [0 0.84 1]": {"Cr1": 0.034, "Cr2": 0.013}, "spins along [0 1 −0.73]": {"Cr1": 0.011, "Cr2": 0.017}}}, "ground_state": {"method": "r²SCAN", "program": "dft", "energy_above_hull_meV_per_atom": 0, "magnetic_order": "antiferromagnetic"}, "notes_on_the_results": {"notes": ["In the calculated order, spins are opposed in half of the Cr1–Cr2 pairs at 2.69 Å and in all of the Cr1–Cr1 pairs at 2.73 Å. An element's sites are numbered as they come in the structure. The real crystal's pattern can be another.", "Spin–orbit coupling is added to the collinear state by second variation. In r²SCAN the spin moments within atomic spheres are Cr1 ±2.57, Cr2 ±2.59 μB.", "The easiest direction is [0 0.84 1]. Spins along [0 1 −0.73] cost 0.97 meV per magnetic atom more, and along a, the hardest, 1.44. The barrier between the first two is K = 5.76 MJ/m³, to within about 0.22 from the k-points and how they are summed. The order has less symmetry than the crystal, and these directions are for one of its domains.", "In meV per magnetic atom, the energy along [0 1 −0.73] less that along [0 0.84 1] is made of +0.89 from spin–orbit coupling in second variation with smearing, +0.03 from removing the smearing and +0.05 from the dipolar fields between the atoms (without a sample's shape). Half the change in each element's spin–orbit energy is Cr +0.10, Rh +0.02, Ir +0.67. That splits what two elements cause together equally between them, and would add up to the first part if second order were exact.", "Orbital moments are means over a site's atoms, projected on orthogonalised (Löwdin) atomic orbitals, in second variation, and positive where parallel to the atom's spin.", "The dipolar part is summed over the spin density of the run without spin–orbit coupling. It leaves out each atom's field on itself, taking an atom to be all the points that lie nearest to it.", "In its projected form, r²SCAN sees the spin density only along the direction that is being tested, so a tilt of the spins away from that direction has no exchange field. Symmetry lets the spins cant when they lie along some of these directions. The projected form leaves out the energy of that canting, which can exceed the whole anisotropy, and reverse its sign.", "The finest k-mesh has 2,880 points. The directions' energies are summed on it by tetrahedra, which have no smearing but converge more slowly with the k-mesh. The density, the spin and orbital moments and the elements' shares have a Gaussian smearing of 0.1 eV. The PAW data and the cutoff, of 627 eV, are the defaults of the DFT code.", "The remaining notes are on the crystal's structure and ground state.", "In its magnetic order, a distortion strains the crystal by up to 0.3% and shifts atoms by up to 0.02 Å, which is averaged out in the structure that is given."]}, "run_times": {"this_property": ["r²SCAN single point (8 atoms, 360 k-points, spin-polarised): 32 s on 8 vCPUs (Intel Xeon).", "NumPy and SciPy, dipolar sum over the spin density: 4 s on 8 vCPUs (Intel Xeon).", "r²SCAN single point with force-theorem magnetic anisotropy, continued from the converged state (8 atoms, 360 k-points, 2,880-point k-mesh for the non-self-consistent bands, spin-polarised): 6.6 min on 8 vCPUs (Intel Xeon).", "Together these used 57 vCPU-minutes."]}}